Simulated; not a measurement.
{"formula": "ScPd6Bi", "space_group": "P4/mmm", "property": "plasma frequency and Fermi velocity", "method": {"name": "r²SCAN", "program": "The DFT code and BoltzTraP2 26.3.1", "known_error": "In our tests on 28 metals, its plasma frequencies missed the measured ones by 13% in the median and were mostly too high, most of all in the magnets Fe and FeSn, at 1.7 and 2.6 times the measured."}, "notes": ["BoltzTraP2 interpolated the bands from 160 irreducible k-points. The sums over the Fermi surface are at 300 K, without spin–orbit coupling. The plasma frequency is Drude's, unscreened. All electrons are taken to have one mean free path λ, which isn't calculated. Correlations that make electrons heavier are left out."], "structure": {"cell": {"a": 4.031, "c": 8.086}, "sites": [["Sc", "1a", 0, 0, 0], ["Pd", "1c", 0.5, 0.5, 0], ["Pd", "1d", 0.5, 0.5, 0.5], ["Pd", "4i", 0, 0.5, 0.2409], ["Bi", "1b", 0, 0, 0.5]], "relaxed_in": "r²SCAN", "starting_structure": "a calculated one from the Alexandria database"}, "values": {"plasma_frequency_eV": 3.31, "rms_fermi_velocity_1e5_m_per_s": 5.51, "resistivity_times_mean_free_path_1e-16_ohm_m2": 27.4, "lowest_plasma_frequency_eV": 3.3, "highest_plasma_frequency_eV": 3.34, "resistivity_times_mean_free_path_along_best_axis_1e-16_ohm_m2": 25.6, "resistivity_times_mean_free_path_along_worst_axis_1e-16_ohm_m2": 31.8}, "ground_state": {"method": "r²SCAN", "program": "dft", "energy_above_hull_meV_per_atom": 0, "magnetic_order": "none"}, "notes_on_the_results": {"notes": ["The plasma frequency is 3.30 eV in the ab plane and 3.34 along c, with a root mean square of 3.31. On their own k-mesh, these sums have 0.23 states per eV and atom at the Fermi level.", "The resistivity times λ is 25.6 × 10⁻¹⁶ Ω m² in the ab plane and 31.8 along c, with a harmonic mean of 27.4."]}, "run_times": {"this_property": ["r²SCAN single point with band energies, 2 runs (8 atoms, 384 k-points): 17 s (bands at 65 k-points) and 21 s (bands at 160 k-points) on 4 vCPUs (AMD EPYC).", "r²SCAN single point with band energies (8 atoms, 384 k-points, bands at 320 k-points): 15 s on 16 vCPUs (AMD EPYC).", "BoltzTraP2, band interpolation and Boltzmann transport, 2 runs (8 atoms): 7 s (7 bands, 65 irreducible k-points) and 8 s (8 bands, 160 irreducible k-points) on 4 vCPUs (AMD EPYC).", "Together these used 7.5 vCPU-minutes."]}}